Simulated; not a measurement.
{"conductor": "W (bcc)", "grain_boundary": "asymmetric 52.2° boundary (3 -4 0)/(2 -11 10) (Σ75)", "guest": "O", "series": ["One O atom in each repeat of the asymmetric 52.2° boundary (3 -4 0)/(2 -11 10) (Σ75) of W (bcc)"], "method_of_the_energies": "Plane-wave PAW DFT in our DFT code, at 0 K, without vibrations or spin–orbit coupling. The periodic cell has 294 atoms, and two boundaries about 16 Å apart, which an inversion makes alike. r²SCAN relaxed its atoms (to 0.015 eV/Å, on a coarser mesh, and without the program's test for saddles) and its third vector. The energies are single points on a mesh of 14 k-points in the whole zone, in a single layer along the normal, with a Gaussian smearing of 0.15 eV extrapolated to none, and with the search for lower electronic states on. Those in PBEsol and RPBE are on r²SCAN's structures, scaled evenly to each method's own bulk volume. The plane waves fade out smoothly around 540 eV in r²SCAN, 510 eV in PBEsol and 510 eV in RPBE. The segregation energy is the cost of moving the guest to the boundary from the perfect crystal, so a negative one favours the boundary. In the perfect crystal the guest has the lowest of 4 forms that r²SCAN relaxed, in holes that a learned potential proposed or in an atom's place. That cell is fixed, and has 144 sites and 64 k-points. Any of the host's atoms that are gained or lost count at the bulk's energy. The clean boundary has the same cutoffs and k-points.", "method_of_the_resistance": "Landauer transmission at zero bias between two semi-infinite perfect crystals, from plane-wave PAW DFT in our DFT code, in r²SCAN, PBEsol and LAK (the meta-GGA of Lebeda, Aschebrock and Kümmel), all on one structure. The junction's potential comes from a slab of 430 atoms, with about 15 Å or more of each crystal, k-points that span 38 Å or more, a Gaussian smearing of 0.1 eV and no search for lower electronic states. Each crystal's potential comes from a bulk run of its own. The plane waves fade out smoothly around 540 eV in r²SCAN, 510 eV in PBEsol and 570 eV in LAK. The conductance per area, G, is averaged over the electrons' energies at 300 K, with the atoms at rest, and is summed over 32 inequivalent k-points in r²SCAN, on a fixed mesh of 10×6. With G₁ and G₂ the perfect crystals' ballistic conductances, the specific resistance is 1/G − (1/G₁ + 1/G₂)/2, a formula that takes the arriving electrons' directions to be randomised. 1 fΩ m² is 10⁻¹⁵ Ω m². The junction is one boundary of the periodic cell, cut midway to the next on each side, and not relaxed again. The program's second, refined self-consistent run was left out.", "structure_found_by": "The clean boundary is the lowest that r²SCAN relaxed after a search on learned potentials. The learned potential PET-MAD relaxed one O atom in each of 248 of the boundary's holes, which gave 117 unlike sites that lie within 4 Å of its plane and beside a disturbed atom. This series takes that potential's three lowest, and others spread evenly over its ranks. This one was number 3 from the lowest, and r²SCAN relaxed it, with no annealing. The guests repeat with the cell.", "tests": "For three lone O and C atoms at such boundaries in Ru and Cu, finer meshes at the boundary changed the segregation energy by at most 0.025 eV (2.5%). A finer sum over k-points, with 15 Å of each crystal in place of 11, changed the added resistance by at most 3% of itself. Thicker grains weren't tested with a guest. Without one, grains about 1.7 times as thick changed the resistance by 7% in MoSi2, by 4% in Cu and by under 2% in seven other conductors. On 15 ordered grain boundaries in 11 conductors, 25 Å of each crystal in the slab changed the resistance by at most 0.5%. As a second code, SIESTA with TBtrans repeated 21 of our smaller general boundaries and faults in PBEsol, on the same structures and by the same formula. Of those, 9 had guests, and all were drawn at random. Our DFT code's whole resistance differed from SIESTA's by a median 0.9%, and by at most 19%.", "lab_check": "We found no usable measurement of what a known amount of an impurity adds to a boundary's resistance. On elemental metals' clean boundaries this method missed its lab check, as in earlier studies, since real polycrystals resisted up to several times as much. These energies haven't been compared with measurements.", "geometry": {"chosen": "At random, from the boundaries with unlike planes on the two sides that fit a small periodic cell, are turned by over 15° and lie over 10° from a symmetric one, leaving out those near Σ3 to Σ11. It stands for a general boundary, but isn't a draw from a real film's.", "lower grain": {"plane": "(3 -4 0)", "along_x": "[0 0 -1]"}, "upper grain": {"plane": "(2 -11 10)", "along_x": "[-1 -2 -2]"}, "disorientation_deg": 52.2, "that_smallest_equivalent_rotation's_axis_from_the_boundary's_normal_deg": 90, "sigma": 75, "largest_strain_of_either_grain_in_the_plane_percent": 0.0, "r²SCAN_lattice_constants_A": [3.169, 3.169, 3.169]}, "guests_per_nm2": 0.66, "segregation_energy_eV": {"r²SCAN": -3.35, "PBEsol": -3.18, "RPBE": -3.1}, "resistance": {"r²SCAN": {"specific_resistance_fOhm_m2": 1.62, "conductance_per_fOhm_m2": 0.351, "perfect_crystal's_ballistic_conductance_per_fOhm_m2": {"lower grain": 0.812, "upper grain": 0.82}, "percent_of_channels_reflected": {"lower grain": 56.8, "upper grain": 57.2}, "percent_that_must_reflect_for_want_of_a_channel_at_the_same_wavevector_of_this_cell": {"lower grain": 9.0, "upper grain": 9.0}, "change_in_the_resistance_on_every_other_k_point_percent": -0.1}, "PBEsol": {"specific_resistance_fOhm_m2": 1.48, "conductance_per_fOhm_m2": 0.384, "perfect_crystal's_ballistic_conductance_per_fOhm_m2": {"lower grain": 0.887, "upper grain": 0.899}, "percent_of_channels_reflected": {"lower grain": 56.7, "upper grain": 57.3}, "percent_that_must_reflect_for_want_of_a_channel_at_the_same_wavevector_of_this_cell": {"lower grain": 8.0, "upper grain": 9.0}, "change_in_the_resistance_on_every_other_k_point_percent": 1.5}, "LAK": {"specific_resistance_fOhm_m2": 1.95, "conductance_per_fOhm_m2": 0.2972, "perfect_crystal's_ballistic_conductance_per_fOhm_m2": {"lower grain": 0.711, "upper grain": 0.707}, "percent_of_channels_reflected": {"lower grain": 58.2, "upper grain": 57.9}, "percent_that_must_reflect_for_want_of_a_channel_at_the_same_wavevector_of_this_cell": {"lower grain": 9.0, "upper grain": 9.0}, "change_in_the_resistance_on_every_other_k_point_percent": -2.0}, "PBEsol+SOC": {"no_result": "It ran out of memory."}}, "its_range_across_methods_as_percent_of_their_mean": 27.8, "resistivity_that_one_such_boundary_across_a_line_every_10_nm_would_add_uOhm_cm": {"r²SCAN": 16.2, "PBEsol": 14.8, "LAK": 19.5}, "the_clean_boundary": {"r²SCAN_energy_J_m2": 2.64, "specific_resistance_fOhm_m2": {"r²SCAN": 1.63, "PBEsol": 1.48, "LAK": 2.01}}, "added_resistance": {"fOhm_m2": {"r²SCAN": -0.003, "PBEsol": 0.007, "LAK": -0.052}, "as_percent_of_the_clean": {"r²SCAN": -0.2, "PBEsol": 0.5, "LAK": -2.6}, "agreement": "It's within our margin of 1.5% in some of the methods.", "fOhm_m2_on_every_other_k_point": {"r²SCAN": 0.017, "PBEsol": 0.019, "LAK": 0.006}}, "the_boundary": {"about": "In r²SCAN, against the perfect crystal with as many atoms. An atom is disturbed if its dozen or so nearest neighbours lie, as a root mean square, over 0.27 Å from their places on either side. Those counts, the distances and the holes are of the host's atoms alone. A guest's neighbours reach to 1.25 times its shortest bond to another element, allowing for the atoms' sizes.", "guests": [{"height_over_the_boundary's_plane_A": 0.1, "neighbours_A": [["W", 2.03], ["W", 2.07], ["W", 2.11], ["W", 2.12]], "Voronoi_volume_A3": 13.0, "Bader_charge_e": -1.25}], "the_guest_in_the_bulk": {"sort": "an added atom", "neighbours_A": [["W", 1.95], ["W", 1.95], ["W", 1.96], ["W", 1.96]], "Voronoi_volume_A3": 10.2, "Bader_charge_e": -1.31}, "farthest_that_a_host_atom_moved_A": 0.17, "with_the_guests": {"repeat's_area_A2": 150.6, "excess_volume_A3_per_A2": 0.3, "disturbed_atoms_per_nm2": 31.2, "thickness_of_their_layer_A": 5.4, "change_in_pairs_within_3.83_A_per_nm2": {"W–W": -8.6}, "shortest_distances_A": {"W–W": {"here": 2.45, "in_the_bulk": 2.74}}, "roomiest_hole's_distance_to_its_atoms_A": {"here": 2.32, "in_the_bulk": 1.77}}, "clean": {"repeat's_area_A2": 150.6, "excess_volume_A3_per_A2": 0.27, "disturbed_atoms_per_nm2": 31.2, "thickness_of_their_layer_A": 5.3, "change_in_pairs_within_3.83_A_per_nm2": {"W–W": -8.0}, "shortest_distances_A": {"W–W": {"here": 2.43, "in_the_bulk": 2.74}}, "roomiest_hole's_distance_to_its_atoms_A": {"here": 2.26, "in_the_bulk": 1.77}}}, "structure": {"repeat_in_the_plane_A": [[9.507, 0.0, 0.0], [-3.169, 15.8449, 0.0]], "lower_crystal": {"fills_the_heights_below_A": 0.0, "vectors_A": [[-3.169, 0.0, 0.0], [0.0, -15.8449, 0.0], [1.5845, -2.2183, 0.3169]], "atoms_A": [["W", 2.377, 9.032, -0.158]]}, "atoms_between_A": [["W", 3.971, 6.818, 0.156], ["W", 7.143, 6.817, 0.159], ["W", 0.807, 6.816, 0.16], ["W", 2.403, 4.595, 0.456], ["W", 5.571, 4.595, 0.461], ["W", -0.765, 4.592, 0.462], ["W", 3.984, 2.366, 0.759], ["W", 0.811, 2.362, 0.761], ["W", 7.148, 2.365, 0.764], ["W", 2.376, 0.16, 1.112], ["W", 8.706, 0.158, 1.118], ["W", 5.541, 0.154, 1.125], ["W", -2.41, 13.804, 1.445], ["W", 0.761, 13.804, 1.445], ["W", 3.926, 13.799, 1.455], ["W", -0.833, 11.575, 1.746], ["W", 5.504, 11.582, 1.754], ["W", 2.34, 11.576, 1.759], ["W", 7.108, 9.339, 2.048], ["W", 0.788, 9.333, 2.054], ["W", 3.95, 9.338, 2.066], ["W", -0.761, 7.121, 2.388], ["W", 5.57, 7.131, 2.397], ["W", 2.406, 7.118, 2.402], ["W", 0.84, 4.92, 2.663], ["W", 4.01, 4.929, 2.665], ["W", 7.179, 4.927, 2.667], ["W", 2.418, 2.685, 2.94], ["W", 5.585, 2.679, 2.951], ["W", 8.738, 2.677, 2.96], ["W", 0.755, 0.464, 3.353], ["W", 3.936, 0.462, 3.375], ["W", 7.087, 0.462, 3.376], ["W", -0.858, 14.137, 3.677], ["W", 5.474, 14.142, 3.684], ["W", 2.301, 14.144, 3.706], ["W", 0.714, 11.916, 3.928], ["W", 7.051, 11.925, 3.941], ["W", 3.886, 11.9, 3.956], ["W", -0.827, 9.634, 4.194], ["W", 5.514, 9.66, 4.251], ["W", 2.387, 9.619, 4.256], ["W", 7.199, 7.41, 4.664], ["W", 4.024, 7.426, 4.682], ["W", 0.854, 7.394, 4.682], ["W", 5.659, 5.218, 4.87], ["W", 2.495, 5.224, 4.907], ["W", -0.676, 5.222, 4.909], ["W", 0.907, 3.0, 5.039], ["W", 4.077, 3.002, 5.054], ["W", 7.222, 3.001, 5.085], ["W", 2.253, 0.792, 5.605], ["W", 8.541, 0.75, 5.692], ["W", 5.396, 0.759, 5.826], ["W", -2.54, 14.512, 5.996], ["W", 3.741, 14.43, 6.004], ["W", 0.596, 14.462, 6.024], ["W", 2.199, 12.178, 6.093], ["W", -0.975, 12.258, 6.113], ["W", 5.396, 12.323, 6.117], ["W", 0.668, 9.947, 6.22], ["W", 7.074, 9.945, 6.315], ["W", 3.968, 9.973, 6.496], ["W", 5.733, 7.572, 6.922], ["W", -0.584, 7.721, 7.109], ["W", -0.485, 3.008, 7.134], ["W", 4.231, 5.388, 7.142], ["W", 2.728, 3.015, 7.159], ["W", 2.549, 7.533, 7.163], ["W", 1.04, 5.297, 7.171], ["W", 7.423, 5.493, 7.194], ["W", 5.888, 3.272, 7.238], ["O", 5.6, 9.424, 7.738], ["W", 1.927, 9.979, 8.317], ["W", -0.843, 10.626, 8.351], ["W", 3.417, 12.231, 8.4], ["W", 0.72, 12.858, 8.418], ["W", 5.978, 11.341, 8.426], ["W", 4.98, 14.407, 8.431], ["W", -1.929, 13.564, 8.435], ["W", 2.251, 15.107, 8.51], ["W", 2.771, 0.038, 8.517], ["W", 0.117, 0.782, 8.691], ["W", 6.948, 1.444, 8.921], ["W", 4.242, 2.167, 9.165], ["W", 1.463, 3.043, 9.347], ["W", 8.346, 3.837, 9.41], ["W", 3.039, 5.241, 9.507], ["W", 5.713, 4.509, 9.512], ["W", 0.425, 6.055, 9.616], ["W", 7.296, 6.755, 9.659], ["W", 4.706, 7.395, 9.749], ["W", 2.148, 8.121, 10.065], ["W", -0.465, 8.865, 10.15], ["W", 6.415, 9.598, 10.298], ["W", 3.809, 10.392, 10.402], ["W", 1.167, 11.172, 10.535], ["W", -1.469, 11.895, 10.587], ["W", 5.4, 12.651, 10.654], ["W", 2.754, 13.404, 10.716], ["W", 0.097, 14.123, 10.758], ["W", -2.541, 14.862, 10.826], ["W", 4.319, 15.593, 10.935], ["W", 4.815, 0.443, 11.065], ["W", 2.152, 1.188, 11.197], ["W", 9.0, 1.934, 11.312], ["W", 6.349, 2.666, 11.432], ["W", 3.681, 3.408, 11.559], ["W", 1.029, 4.175, 11.683], ["W", 7.892, 4.917, 11.771], ["W", 5.253, 5.655, 11.845], ["W", 2.626, 6.362, 11.987], ["W", -0.007, 7.106, 12.112], ["W", 6.879, 7.839, 12.192], ["W", 4.249, 8.58, 12.316], ["W", 1.626, 9.331, 12.456], ["W", -1.002, 10.081, 12.55], ["W", 5.886, 10.819, 12.646], ["W", 3.257, 11.578, 12.751], ["W", 0.606, 12.332, 12.85], ["W", -2.035, 13.073, 12.933], ["W", 4.831, 13.807, 13.025], ["W", 2.181, 14.538, 13.122], ["W", -0.469, 15.274, 13.213], ["W", 0.052, 0.159, 13.315], ["W", 6.907, 0.889, 13.425], ["W", 4.259, 1.628, 13.54], ["W", 1.601, 2.362, 13.655], ["W", 8.459, 3.097, 13.763], ["W", 5.815, 3.838, 13.87], ["W", 3.176, 4.576, 13.981], ["W", 0.53, 5.316, 14.096], ["W", 7.393, 6.054, 14.2], ["W", 4.765, 6.796, 14.297], ["W", 2.134, 7.537, 14.421], ["W", -0.501, 8.278, 14.522], ["W", 6.372, 9.024, 14.627], ["W", 3.748, 9.774, 14.732], ["W", 1.112, 10.522, 14.843], ["W", -1.526, 11.264, 14.943], ["W", 5.343, 12.008, 15.05], ["W", 2.706, 12.749, 15.154], ["W", 0.063, 13.488, 15.255], ["W", -2.581, 14.223, 15.355], ["W", 4.28, 14.959, 15.462], ["W", 1.634, 15.692, 15.567], ["W", 2.156, 0.581, 15.673]], "upper_crystal": {"fills_the_heights_above_A": 15.727, "vectors_A": [[-9.507, 0.0, 0.0], [3.169, -15.8449, 0.0], [-2.6408, 0.7394, 0.1056]], "atoms_A": [["W", 9.015, 1.318, 15.78]]}}, "run_times": ["relaxations of the guest in the boundary's holes, on the learned potential PET-MAD (294 atoms): 1,053 s on 32 vCPUs (AMD EPYC).", "r²SCAN relaxation of the boundary with its guest, in our DFT code (294 atoms): 1,225 s on 32 vCPUs (AMD EPYC 9755).", "r²SCAN single points of the grains' perfect crystals, in our DFT code (1 atoms): 8 s on 16 vCPUs (AMD EPYC).", "r²SCAN relaxation of the clean boundary, in our DFT code (292 atoms): 333 s on 32 vCPUs (Intel Xeon).", "relaxations of the guest in the perfect crystal's holes, on the learned potential PET-MAD (145 atoms): 71 s on 32 vCPUs (AMD EPYC).", "r²SCAN relaxation of the guest in the perfect crystal, in our DFT code, 4 runs (144 to 145 atoms): 389 to 1,197 s each on 16 vCPUs (AMD EPYC, AMD EPYC 9755, Intel Xeon 6975P-C).", "r²SCAN single point of the perfect supercell, in our DFT code (144 atoms): 247 s on 16 vCPUs (Intel Xeon).", "r²SCAN single point of the guest in the perfect crystal, in our DFT code (145 atoms): 95 s on one H100.", "r²SCAN single point of the perfect supercell, in our DFT code (144 atoms): 69 s on one H100.", "PBEsol relaxation of the bulk, in our DFT code (1 atoms): 9 s on one H200.", "PBEsol single point of the guest in the perfect crystal, in our DFT code (145 atoms): 57 s on one H100.", "PBEsol single point of the perfect supercell, in our DFT code (144 atoms): 40 s on one H100.", "RPBE relaxation of the bulk, in our DFT code (1 atoms): 7 s on one H200.", "RPBE single point of the guest in the perfect crystal, in our DFT code (145 atoms): 58 s on one H100.", "RPBE single point of the perfect supercell, in our DFT code (144 atoms): 38 s on one H100.", "r²SCAN single point of the bicrystal with its guests, in our DFT code (294 atoms): 165 s on one H100.", "r²SCAN single points of the grains' perfect crystals, in our DFT code (1 atoms): 14 s on one H100.", "PBEsol single point of the bicrystal with its guests, in our DFT code (294 atoms): 97 s on one H100.", "PBEsol single points of the grains' perfect crystals, in our DFT code (1 atoms): 24 s on one H100.", "RPBE single point of the bicrystal with its guests, in our DFT code (294 atoms): 98 s on one H100.", "RPBE single points of the grains' perfect crystals, in our DFT code (1 atoms): 13 s on one H100.", "r²SCAN single point of the bicrystal, in our DFT code (292 atoms): 171 s on one H100.", "PBEsol single point of the bicrystal, in our DFT code (292 atoms): 103 s on one H100.", "RPBE single point of the bicrystal, in our DFT code (292 atoms): 94 s on one H100.", "r²SCAN transmission in our DFT code, 2 runs (429 to 430 atoms): 804 to 823 s each on one H100.", "PBEsol transmission in our DFT code, 2 runs (429 to 430 atoms): 732 to 771 s each on one H100.", "LAK transmission in our DFT code, 2 runs (429 to 430 atoms): 922 to 926 s each on one H100.", "transmission in our DFT code, with no result as it ran out of memory, 4 runs: 33 to 40 s each on one H100.", "PBEsol+SOC transmission in our DFT code, in which at least one calculation stopped for want of memory, 4 runs: 709 to 2,347 s each on 32 vCPUs (AMD EPYC, Intel Xeon).", "r²SCAN relaxation of the boundary with its guests taken out again, in our DFT code (292 atoms): 259 s on 32 vCPUs (AMD EPYC)."]}